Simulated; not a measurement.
{"formula": "CaYNi", "space_group": "C2/m", "property": "plasma frequency and Fermi velocity", "method": {"name": "r²SCAN", "program": "The DFT code and BoltzTraP2 26.3.1", "known_error": "In our tests on 28 metals, its plasma frequencies missed the measured ones by 13% in the median and were mostly too high, most of all in the magnets Fe and FeSn, at 1.7 and 2.6 times the measured."}, "notes": ["BoltzTraP2 interpolated the bands from 2731 irreducible k-points. The sums over the Fermi surface are at 300 K, without spin–orbit coupling. The plasma frequency is Drude's, unscreened. All electrons are taken to have one mean free path λ, which isn't calculated. Correlations that make electrons heavier are left out.", "These are the figures of the magnetic order that is given, and can change much with that order."], "caution": "The crystal's structure or ground state is in some doubt; see the notes after the results.", "structure": {"cell": {"a": 14.831, "b": 3.968, "c": 5.591, "beta": 99.61}, "sites": [["Ca", "4i", 0.0853, 0, 0.2919], ["Y", "4i", 0.3312, 0, 0.1739], ["Ni", "4i", 0.264, 0, 0.6334]], "relaxed_in": "r²SCAN", "starting_structure": "a calculated one from the Alexandria database"}, "values": {"plasma_frequency_eV": 2.72, "rms_fermi_velocity_1e5_m_per_s": 3.15, "resistivity_times_mean_free_path_1e-16_ohm_m2": 22.7, "lowest_plasma_frequency_eV": 2.55, "highest_plasma_frequency_eV": 2.87, "resistivity_times_mean_free_path_along_best_axis_1e-16_ohm_m2": 21.1, "resistivity_times_mean_free_path_along_worst_axis_1e-16_ohm_m2": 25.5, "spin_polarisation_of_current_percent": -2}, "ground_state": {"method": "r²SCAN", "program": "dft", "energy_above_hull_meV_per_atom": 87, "magnetic_order": "ferromagnetic", "kind_of_order_is_decided_in_this_method": false}, "notes_on_the_results": {"notes": ["The plasma frequency is 2.87 eV at 2° from the normal to the bc plane, 2.73 along b and 2.55 at 2° from c, with a root mean square of 2.72.", "The resistivity times λ is 21.1 × 10⁻¹⁶ Ω m² at 4° from the normal to the bc plane, 22.0 along b and 25.5 at 4° from c, with a harmonic mean of 22.7.", "The mean plasma frequency is 1.90 eV for the majority spin and 1.94 eV for the minority spin, which add in squares. In these sums the two spins have 0.39 and 0.38 states per eV and atom, with root-mean-square velocities of 3.10 and 3.19 × 10⁵ m/s. With one relaxation time, the current's spin polarisation is 2%, in favour of the minority spin.", "The remaining notes are on the crystal's structure and ground state.", "Another structure of this formula, one from Alexandria in space group Cmcm, lies 61 meV per atom below the crystal.", "The magnetic order is undecided, since the lowest states are too close to rank with confidence. DFT often gives a metal weak moments that the real one lacks, so this one's may not be real."]}, "run_times": {"this_property": ["r²SCAN single point with band energies, 9 runs (6 atoms, 648 k-points, spin-polarised): from 21 s (bands at 320 k-points) to 1.9 min (bands at 910 k-points) on 16 vCPUs, summing to 6.1 min.", "BoltzTraP2, band interpolation and Boltzmann transport, 4 runs (6 atoms, 9 bands): from 3 s (148 irreducible k-points) to 35 s (2,731 irreducible k-points) on 4 vCPUs (Intel Xeon), summing to 48 s.", "Together these used 1.7 vCPU-hours."]}}